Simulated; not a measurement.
{"formula": "Sr2Ca3Sn4", "space_group": "P2_1/c", "property": "relaxed structure and formation energy", "method": {"name": "r²SCAN", "program": "dft", "known_error": "On alloys and other crystals with few anions or none in our tests, it missed measured formation enthalpies by 0.05 eV per atom and volumes by 1.5% on average. Its competing phases and elements may have used any of our builds. Put on one zero, their energies agreed within 0.13 meV per atom in nine of ten, but about one magnetic run in fifty ended in another state."}, "notes": ["A learned potential took the relaxation's first steps, and DFT finished it. No distortion of lower symmetry was looked for, except any that an order of spins or orbitals brings, so the crystal may be unstable against one.", "The values with spin–orbit coupling rest on a further run, with no atom moved. All the others leave it out.", "The hull is built from a list of measured and predicted phases of these elements, in the same method. Most of those were relaxed by a learned potential and then loosely by DFT, which in a few left the potential's cell as it was.", "The states at the Fermi level are averaged over about 0.1 eV.", "A label such as Ca1 counts that element's sites, in the structure's order.", "The formation energy is relative to fcc Sr (ferromagnetic in r²SCAN, unlike the real metal; the moments lower that metal by about 8 meV per Sr atom), fcc Ca and grey Sn.", "Our list of phases has no other structure of this formula, so none was compared.", "r²SCAN puts grey tin, the reference for Sn, about 0.1 eV per atom too far below white tin, the metal (against the real difference in Mehl et al., arXiv:2010.07168). So a metal's formation energy can be about 0.1 eV too high for each Sn atom, as our fit to measured intermetallics also finds, with a wide scatter. That changes its energy above the hull only where elemental Sn is a competing phase."], "values": {"formation_energy_eV_per_atom": -0.768, "energy_above_hull_meV_per_atom": 12, "cohesive_energy_eV_per_atom": 3.31, "band_gap_eV": 0.0, "states_at_fermi_level_per_eV_per_atom": 0.78, "unenhanced_sommerfeld_coefficient_mJ_per_K2_per_mol_of_atoms": 1.85, "density_g_per_cm3": 4.34, "volume_Å3_per_atom": 32.78, "magnetic_order": "none", "formation_energy_with_spin_orbit_eV_per_atom": -0.772, "band_gap_with_spin_orbit_eV": 0.0, "states_at_fermi_level_with_spin_orbit_per_eV_per_atom": 0.75, "dimensions_of_bonding": 3, "is_polar": false, "nearest_neighbours_Å": {"Sn–Sn": 2.89, "Ca–Sn": 3.21, "Sr–Sn": 3.42}, "neighbours": {"Sr": "7 Sn at 3.42 to 3.90 Å and 4 Ca at 4.00 to 4.21 Å", "Ca1": "6 Sn (2 at 3.29, 2 at 3.40 and 2 at 3.56 Å), 4 Ca (2 at 3.73 and 2 at 3.76 Å) and 4 Sr (2 at 4.00 and 2 at 4.03 Å)", "Ca2": "6 Sn at 3.21 to 3.32 Å, 2 Ca at 3.73 and 3.76 Å and 2 Sr at 4.13 and 4.21 Å", "Sn1": "1 Sn at 2.89 Å, 5 Ca at 3.21 to 3.40 Å and 3 Sr (1 at 3.48, 1 at 3.53 and 1 at 3.61 Å)", "Sn2": "1 Sn at 2.92 Å, 4 Ca (2 at 3.23, 1 at 3.31 and 1 at 3.56 Å) and 4 Sr at 3.42 to 3.90 Å"}, "lowest_mixture_of_other_formulas": [{"formula": "CaSn", "space_group": "Cmcm", "share_of_atoms": 0.444, "formation_energy_eV_per_atom": -0.75, "structure_is_from": "the Materials Project"}, {"formula": "SrCaSn", "space_group": "Pnma", "share_of_atoms": 0.333, "formation_energy_eV_per_atom": -0.808, "structure_is_from": "the Materials Project"}, {"formula": "SrSn", "space_group": "Cmcm", "share_of_atoms": 0.222, "formation_energy_eV_per_atom": -0.795, "structure_is_from": "the Materials Project"}], "energy_above_that_mixture_meV_per_atom": 12}, "structure": {"cell": {"a": 8.722, "b": 8.579, "c": 8.244, "beta": 106.97}, "sites": [["Sr", "4e", 0.303, 0.175, 0.4282], ["Ca", "2a", 0, 0, 0], ["Ca", "4e", 0.2511, 0.6759, 0.2513], ["Sn", "4e", 0.0016, 0.1214, 0.6219], ["Sn", "4e", 0.4255, 0.5318, 0.6336]], "relaxed_in": "r²SCAN", "before_relaxation": {"source": "a calculated one from the Alexandria database", "space_group": "P2_1/c", "cell": {"a": 8.725, "b": 8.611, "c": 8.258, "beta": 107.19}, "sites": [["Sr", "4e", 0.3052, 0.1747, 0.4306], ["Ca", "2a", 0, 0, 0], ["Ca", "4e", 0.252, 0.6758, 0.2516], ["Sn", "4e", 0.0024, 0.1225, 0.6231], ["Sn", "4e", 0.4246, 0.5323, 0.635]]}}, "notes_on_the_results": {"notes": ["The relaxed crystal is itself among the listed phases, one from Alexandria.", "No lower state came from starting with parallel or opposed spins."]}, "run_times": {"relaxation_and_ground_state": ["The learned potential PET-MAD, first guess at the structure, which DFT may not use (18 atoms): 15 s on 4 vCPUs (AMD EPYC).", "r²SCAN single point, 10 runs (18 atoms): from 10 s (60 k-points, light settings) to 36 s (60 k-points, spin-polarised, light settings) on 16 vCPUs (AMD EPYC), summing to 4.5 min.", "r²SCAN relaxation (18 atoms, 72 k-points, 6 steps): 25 s on 16 vCPUs (AMD EPYC).", "r²SCAN single point with band energies (18 atoms, 80 k-points, bands at 137 k-points): 28 s on 16 vCPUs (AMD EPYC).", "r²SCAN single point with density of states (18 atoms, 36 k-points, 288-point k-mesh for the density of states): 27 s on 16 vCPUs (AMD EPYC).", "r²SCAN+SOC single point with density of states (18 atoms, 36 k-points, 288-point k-mesh for the density of states): 64 s on 16 vCPUs (AMD EPYC).", "Together these used 1.9 vCPU-hours."]}}